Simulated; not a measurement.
{"formula": "Sc2IrGa", "space_group": "P4/mmm", "property": "orbital make-up of the electronic states", "method": {"name": "r²SCAN, with Löwdin's projections of the states", "program": "our DFT code", "known_error": "In our tests on 61 crystals, our DFT code and VASP agreed within 0.05 eV on a centre and 1 point on a share nine times in ten, but another choice of orbitals often changes a share by 10 to 60% of itself, and typically moves a centre by 0.1 eV, or by 0.3 for an early metal's d and 0.7 for a metal's p."}, "notes": ["Our DFT code projects the states on free atoms' orbitals, made orthogonal by Löwdin's method, and our own script averages over energy, so counts and shares are approximate.", "A shell's centre is the mean energy of the middle 80% of its filled states, over all its element's atoms, and its marks are the means around their 10% and 90% points. Its count includes its share of the bonds, so a formally empty shell has one too.", "Energies are from the Fermi level, and states are counted down to −12 eV, or −17 for Sc 3d, Ga 4s and Ga 4p. A shell may have gaps between its marks, so its centre is a mean and needn't be a level. Weight in a distant band can pull a mark far out, and the centre too.", "Densities of states are of both spins, and are converged to about 5%, except beside narrow peaks and in dips. Those at the Fermi level are averaged over about 0.1 eV, so beside a steep edge they take in its tail.", "The rest of the states lies in shells that aren't named, such as most elements' outer s, or in no orbital, as between the atoms. Most metals' empty p shells aren't projected on, so their neighbours' counts and shares take in part of that weight.", "The d shell of Sc is wide enough to take in part of the neighbours' states, so its weight in the filled states and at the Fermi level can be too high.", "These states are calculated without spin–orbit coupling, which would split Ir 5d."], "caution": "The crystal's structure or ground state is in some doubt; see the notes after the results.", "values": {"filled_shells": {"Sc 3d": {"electrons_per_atom": 1.9, "centre_eV": -2.63, "lower_mark_eV": -5.3, "upper_mark_eV": -0.5}, "Ir 5d": {"electrons_per_atom": 8.1, "centre_eV": -3.21, "lower_mark_eV": -4.4, "upper_mark_eV": -1.9}, "Ga 4s": {"electrons_per_atom": 1.2, "centre_eV": -6.73, "lower_mark_eV": -8.6, "upper_mark_eV": -3.3}, "Ga 4p": {"electrons_per_atom": 2.5, "centre_eV": -2.68, "lower_mark_eV": -6.1, "upper_mark_eV": -0.8}}, "states_at_the_fermi_level_per_eV_per_atom": 0.54, "mean_states_per_eV_per_atom_in_ranges_from_the_fermi_level": {"−1.5 to 0 eV": 0.42, "−0.3 to 0 eV": 0.44, "0 to 0.3 eV": 0.49, "0 to 1.5 eV": 0.88}, "shares_at_the_fermi_level_percent": {"Sc 3d": 42, "Ir 5d": 36, "Ga 4p": 10, "Ga 4s": 2, "the rest": 9}, "states_at_the_fermi_level_per_eV_per_atom_of_its_element": {"Sc 3d": 0.45, "Ir 5d": 0.78, "Ga 4s": 0.048, "Ga 4p": 0.21}}, "structure": {"cell": {"a": 3.264, "c": 6.613}, "sites": [["Sc", "2g", 0, 0, 0.2389], ["Ir", "1c", 0.5, 0.5, 0], ["Ga", "1d", 0.5, 0.5, 0.5]], "relaxed_in": "r²SCAN", "starting_structure": "a calculated one from the Open Quantum Materials Database"}, "ground_state": {"method": "r²SCAN", "program": "our DFT code", "energy_above_hull_meV_per_atom": 15, "magnetic_order": "none"}, "notes_on_the_results": {"notes": ["Within 1.5 eV of the Fermi level the density of states, per eV and atom and averaged over about 0.1 eV, is highest (1.68) at +1.35 eV. Within 1.5 eV of the Fermi level it is lowest (0.29) at −0.50 eV.", "The remaining notes are on the crystal's structure and ground state.", "Learned potentials relaxed some other structures of this formula and put them higher, and DFT didn't calculate them, so one may still be lower."]}, "run_times": {"this_property": ["Our DFT code, r²SCAN single point with density of states (4 atoms, 726 k-points, 4,000-point k-mesh for the density of states): 19 s on 4 vCPUs (AMD EPYC)."]}}